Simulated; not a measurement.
{"formula": "CuS2F", "space_group": "C222_1", "property": "electric field gradients and quadrupole couplings", "method": {"name": "r²SCAN+rVV10", "program": "dft", "known_error": "In our tests on 74 crystals, 83 quadrupole couplings of various elements lay typically 10% from the measured ones, and within 25% four times in five, though small ones can be far off."}, "notes": ["The gradients are for atoms at rest. Vzz is the tensor's principal value of largest size. A coupling is the size of eQVzz/h, for the isotope's tabulated quadrupole moment Q (Stone, IAEA, INDC(NDS)-0833, 2021)."], "caution": "Some of these results are doubtful; see the notes after them.", "structure": {"cell": {"a": 7.384, "b": 6.614, "c": 5.152}, "sites": [["Cu", "4a", 0.1818, 0, 0], ["S", "8c", 0.1278, 0.3584, 0.7884], ["F", "4b", 0, 0.0987, 0.25]], "relaxed_in": "r²SCAN+rVV10", "starting_structure": "a calculated one from the Alexandria database"}, "values": {"sites": {"Cu": {"Vzz_1e21_V_per_m2": -1.05, "asymmetry": 0.53, "Vzz_axis": "along a", "isotope": "63Cu", "quadrupole_coupling_size_MHz": 5.57, "highest_NQR_line_MHz": 2.92}, "S": {"Vzz_1e21_V_per_m2": 11.6, "asymmetry": 0.42, "isotope": "33S", "quadrupole_coupling_size_MHz": 19.4, "highest_NQR_line_MHz": 10.0}, "F": {"Vzz_1e21_V_per_m2": 12.1, "asymmetry": 0.2}}}, "ground_state": {"method": "r²SCAN+rVV10", "program": "dft", "energy_above_hull_meV_per_atom": 36, "magnetic_order": "none"}, "notes_on_the_results": {"notes": ["By Löwdin's projections, Cu's d orbitals hold 9.51 electrons, and dxy + dx²−y² − (dxz + dyz)/2 − dz² is +0.07, with z along the axis of Vzz. These counts move charge from anions to cations, so they compare only between sites with like neighbours, and to about 0.03 electron. A positive imbalance makes Vzz more positive, but uneven p orbitals, which aren't counted, often outweigh it.", "At S and F, a coarser mesh of k-points may change the gradient by up to a quarter, or by 0.04 × 10²¹ V/m² where it is small.", "The remaining notes are on the crystal's structure and ground state.", "The crystal's strongest bonds, judged by their lengths, formed layers before its relaxation, and now form a three-dimensional network."]}, "run_times": {"this_property": ["r²SCAN+rVV10 single point with electric field gradients, 2 runs (8 atoms): 13 s (1,600 k-points) and 28 s (3,136 k-points) on 16 vCPUs (AMD EPYC).", "r²SCAN+rVV10 single point (8 atoms, 700 k-points): 41 s on 4 vCPUs (AMD EPYC).", "Together these used 14 vCPU-minutes."]}}